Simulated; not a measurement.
{"material": "amorphous SiO₂/largely crystalline HfO₂ with an oxide layer of 75% P and 25% Ta", "family": "dipole layers between amorphous silica and largely crystalline hafnia", "design": {"dopant": "Ta", "codopant": "P", "share": 75}, "added_cations_1e14_per_cm2": {"P": 5.44, "Ta": 1.81}, "method": "Learned potentials made this structure. NEP89 quenched the two films, and PET-MAD relaxed them, and then, with every mass set to 25 u, melted the middle of the stack at 5000 K, held it at 3200 K for 4.5 ps, cooled it to 1400 K in 9 ps and then to 100 K, and relaxed it. r²SCAN at 500 eV (PAW, Γ point, dipole correction) then relaxed it for up to 12 steps, towards 0.12 eV/Å. Atoms tagged 0 stayed where the potentials put them, and those tagged 2 moved as one body. The undoped stacks' and crystalline oxides' values were calculated beforehand in the DFT code, with the same PAW files. A threshold shift is the vacuum step of a blank, which is the same stack with a layer of HfO₂, less this stack's. In trials with P alone, no chain of bonds joined the silica to the hafnia in 3 of 16 cells. The shift of such a cell is that of two separate faces with the oxide between them, and not of a bonded gate stack.", "check_against_measurements": "This method missed its check: for six elements, differences between mean shifts were 0.32 V off, where 0.25 was allowed and predicting no change gives 0.44. That supports a large change's direction, and not its size. The other quantities are unchecked.", "limits": "There is no silicon channel, gate metal or fixed charge, and the layer was put at the interface by hand. The potentials have no explicit long-range electrostatics. PET-MAD's energies favour large dipoles more than r²SCAN's do, so it probably exaggerates differences between layers. The slab's free faces can set its gap. The melt's height is fixed by an assumed volume for each oxide, which the added thickness mostly repeats.", "note": "This is one small glass. Its step scatters from glass to glass by 0.6 to 1.2 V, depending on the layer, so only the mean of many is a prediction. A state's shares are as the DFT code divides it among the atoms, and another division would give other shares.", "zero_of_the_shifts": "The blank only adds HfO₂ to HfO₂, which should shift nothing, yet its vacuum step lies 0.26 ± 0.05 V from that of the stack with no layer, for an unknown cause. So the zero of these shifts is unsure by about that much, and those from the blank were mostly more negative than the measured ones.", "r2SCAN": {"vacuum_step_hafnia_less_silica_eV": -2.223, "slab_gap_eV": 3.931, "highest_filled_state_shares": {"O": 0.94, "Si": 0.01, "Hf": 0.0, "P": 0.05, "Ta": 0.0}, "lowest_empty_state_shares": {"O": 0.4, "Si": 0.0, "Hf": 0.6, "P": 0.0, "Ta": 0.0}, "threshold_shift_V": 1.169, "largest_force_left_eV_per_angstrom": 0.645, "dopants": {"P": {"effective_coordination_number": 3.88, "oxygen_bond_angstrom": 1.533, "share_of_its_oxygens_on_Si": 0.1, "share_of_its_oxygens_on_Hf": 0.62}, "Ta": {"effective_coordination_number": 4.32, "oxygen_bond_angstrom": 1.9, "share_of_its_oxygens_on_Si": 0.4, "share_of_its_oxygens_on_Hf": 0.3}}, "Si_O_Si_bridges": 45, "oxygens_on_one_Si": 6, "O_O_bonds": 0}, "structure_from_the_learned_potentials": {"cell_angstrom": [10.5, 10.5, 30.0], "elements": "O Si O O O Si Si Si Si O O Si O O Si O O Si O O O Si O O O O O Si Si Si O O O O O Si O Si O Si O O O Si Si O O O Si Si O O Si O Si O O O O O O Si O O Si O O O O O O Si Hf O O Hf O Hf O Hf O O Hf O Hf O O O O O Hf Hf Hf O O Hf O O O Hf O Hf O Hf O O O O Hf Hf Hf Hf O Hf O O O Hf O O O O O Hf O Hf O O O O Hf O O O O Hf O O O O O Hf O O P O O P O P O O O O O Ta O O O O O O Ta O O O P P O O P O", "tags": "0001011010000111101011011110001101000101110000011001111010000110010101112222112111222211111122212211222211112211122221122121221111122111212222111111111111111111111111111111", "positions_angstrom": [[9.705, 2.914, 5.174], [5.353, 4.503, 6.585], [2.316, 9.972, 5.698], [5.965, 3.806, 10.532], [0.91, 6.389, 7.514], [1.506, 0.975, 14.135], [5.567, 0.436, 12.73], [0.956, 6.766, 5.915], [2.252, 7.393, 11.307], [6.154, 0.969, 7.78], [7.594, 1.298, 5.612], [10.492, 2.656, 8.324], [0.578, 3.699, 7.229], [8.056, 8.335, 10.388], [4.801, 2.742, 10.898], [1.489, 7.251, 9.875], [2.589, 10.208, 9.989], [9.18, 1.547, 5.95], [5.212, 9.9, 9.844], [6.654, 5.392, 6.205], [0.78, 4.416, 11.39], [3.898, 9.62, 10.768], [1.204, 1.643, 8.702], [1.232, 0.275, 12.706], [0.825, 2.427, 13.981], [5.516, 1.916, 12.074], [6.332, 6.226, 14.556], [7.882, 5.614, 7.211], [3.874, 9.891, 6.235], [2.011, 6.292, 8.7], [10.232, 2.867, 16.42], [6.505, 6.256, 9.892], [5.508, 2.968, 6.068], [2.683, 5.945, 11.868], [10.183, 0.298, 5.601], [0.75, 9.684, 6.164], [4.953, 0.424, 5.532], [7.977, 6.915, 9.606], [9.308, 1.839, 7.549], [2.33, 4.606, 11.015], [0.155, 10.176, 10.332], [3.403, 3.449, 11.364], [0.666, 5.363, 5.092], [6.073, 1.426, 6.214], [3.725, 6.947, 6.397], [9.153, 5.271, 6.366], [5.13, 4.514, 8.206], [2.348, 4.864, 9.393], [9.752, 4.419, 10.834], [10.303, 4.247, 5.907], [4.221, 5.457, 5.94], [9.822, 3.357, 9.606], [1.217, 0.045, 9.149], [9.374, 9.458, 12.42], [6.293, 4.759, 9.304], [3.804, 10.355, 7.799], [9.028, 3.818, 12.169], [2.442, 7.147, 5.461], [4.506, 8.368, 6.16], [0.769, 9.697, 7.797], [0.193, 8.203, 5.698], [7.934, 8.925, 11.92], [6.827, 10.068, 12.164], [7.91, 7.113, 7.861], [4.909, 0.551, 8.749], [3.691, 8.062, 11.034], [7.689, 4.542, 8.432], [4.44, 1.86, 9.579], [3.37, 6.848, 7.994], [0.205, 5.049, 14.86], [9.13, 5.864, 10.273], [0.375, 9.685, 11.876], [0.799, 6.589, 24.47], [0.79, 2.586, 22.901], [0.798, 5.112, 23.086], [4.297, 1.335, 24.482], [9.507, 3.758, 21.261], [0.625, 7.475, 20.69], [2.548, 5.438, 24.902], [0.837, 3.0, 20.592], [8.346, 0.395, 20.562], [4.725, 6.58, 18.999], [6.046, 3.998, 23.376], [6.049, 0.186, 24.908], [0.795, 1.331, 24.481], [7.795, 10.365, 23.087], [5.53, 1.306, 20.606], [1.071, 9.416, 20.113], [3.822, 9.371, 20.236], [9.208, 6.413, 20.567], [4.182, 2.731, 20.667], [2.612, 10.285, 19.062], [7.797, 6.587, 24.472], [4.293, 7.835, 22.894], [0.797, 10.367, 23.08], [7.783, 4.982, 20.366], [2.545, 2.628, 24.856], [7.792, 2.588, 22.896], [0.64, 10.495, 15.181], [9.685, 10.056, 19.423], [6.049, 7.878, 24.849], [7.796, 1.336, 24.48], [4.298, 10.363, 23.093], [2.547, 3.996, 23.38], [10.448, 1.502, 19.484], [8.375, 4.356, 15.016], [5.877, 10.436, 16.842], [7.894, 3.089, 19.299], [6.046, 9.25, 23.377], [9.546, 9.252, 23.366], [7.425, 9.241, 16.992], [9.288, 2.306, 18.054], [6.048, 8.96, 21.31], [4.297, 6.582, 24.477], [2.54, 7.88, 24.847], [9.539, 2.632, 24.858], [7.792, 7.838, 22.887], [0.935, 4.429, 16.908], [2.101, 6.164, 17.034], [9.548, 5.443, 24.9], [4.296, 5.111, 23.086], [3.387, 0.608, 17.376], [9.547, 7.883, 24.837], [4.437, 7.606, 20.756], [4.293, 2.584, 22.897], [2.545, 9.249, 23.372], [2.513, 7.007, 20.925], [8.184, 8.679, 18.878], [9.593, 5.6, 16.921], [6.167, 3.812, 21.245], [7.718, 8.045, 20.779], [9.548, 0.188, 24.898], [6.047, 5.436, 24.9], [0.531, 3.923, 18.81], [9.562, 8.856, 21.256], [7.314, 1.95, 20.916], [2.542, 0.186, 24.901], [6.49, 6.464, 20.882], [7.796, 5.115, 23.084], [0.799, 7.837, 22.883], [6.044, 2.629, 24.851], [9.545, 4.0, 23.381], [2.533, 3.906, 21.262], [1.114, 8.243, 16.214], [5.797, 6.223, 17.981], [8.569, 1.678, 14.059], [7.54, 7.604, 12.81], [1.703, 7.519, 17.545], [8.526, 0.538, 17.797], [4.329, 3.812, 17.302], [5.116, 2.766, 16.461], [7.156, 8.626, 15.046], [1.222, 8.306, 12.139], [4.165, 10.272, 12.215], [2.988, 1.039, 14.745], [4.562, 0.963, 15.965], [5.021, 5.196, 16.988], [6.975, 5.419, 18.526], [5.526, 0.562, 14.324], [2.81, 8.418, 18.0], [6.282, 7.454, 17.26], [8.836, 6.823, 14.781], [9.514, 3.11, 13.916], [0.592, 7.349, 18.597], [0.641, 10.202, 17.685], [4.447, 3.535, 18.791], [9.328, 5.5, 15.424], [7.295, 7.289, 14.325], [2.896, 3.745, 16.812], [2.566, 1.599, 20.138], [0.275, 9.578, 16.333], [9.354, 9.14, 16.247]]}, "structure_after_r2SCAN": {"cell_angstrom": [10.5, 10.5, 30.0], "elements": "O Si O O O Si Si Si Si O O Si O O Si O O Si O O O Si O O O O O Si Si Si O O O O O Si O Si O Si O O O Si Si O O O Si Si O O Si O Si O O O O O O Si O O Si O O O O O O Si Hf O O Hf O Hf O Hf O O Hf O Hf O O O O O Hf Hf Hf O O Hf O O O Hf O Hf O Hf O O O O Hf Hf Hf Hf O Hf O O O Hf O O O O O Hf O Hf O O O O Hf O O O O Hf O O O O O Hf O O P O O P O P O O O O O Ta O O O O O O Ta O O O P P O O P O", "tags": "0001011010000111101011011110001101000101110000011001111010000110010101112222112111222211111122212211222211112211122221122121221111122111212222111111111111111111111111111111", "positions_angstrom": [[9.705, 2.914, 5.174], [5.353, 4.503, 6.585], [2.316, 9.972, 5.698], [5.879, 3.837, 10.537], [0.91, 6.389, 7.514], [1.03, 1.207, 13.796], [5.418, 0.52, 12.778], [0.956, 6.766, 5.915], [2.191, 7.443, 11.313], [6.154, 0.969, 7.78], [7.594, 1.298, 5.612], [10.492, 2.656, 8.324], [0.578, 3.699, 7.229], [7.892, 8.387, 10.352], [4.71, 2.777, 10.885], [1.491, 7.283, 9.856], [2.503, 10.215, 10.005], [9.18, 1.547, 5.95], [5.151, 9.919, 9.88], [6.654, 5.392, 6.205], [0.661, 4.501, 11.396], [3.819, 9.664, 10.79], [1.204, 1.643, 8.702], [0.896, 0.457, 12.402], [0.334, 2.651, 13.711], [5.412, 1.971, 12.08], [5.313, 6.441, 13.895], [7.882, 5.614, 7.211], [3.874, 9.891, 6.235], [2.011, 6.292, 8.7], [9.482, 3.013, 15.885], [6.474, 6.258, 9.87], [5.508, 2.968, 6.068], [2.582, 5.986, 11.888], [10.183, 0.298, 5.601], [0.75, 9.684, 6.164], [4.953, 0.424, 5.532], [7.919, 6.963, 9.574], [9.308, 1.839, 7.549], [2.228, 4.642, 11.043], [-0.004, 10.088, 10.178], [3.298, 3.466, 11.357], [0.666, 5.363, 5.092], [6.073, 1.426, 6.214], [3.725, 6.947, 6.397], [9.153, 5.271, 6.366], [5.13, 4.514, 8.206], [2.298, 4.874, 9.418], [9.666, 4.492, 10.765], [10.303, 4.247, 5.907], [4.221, 5.457, 5.94], [9.821, 3.398, 9.576], [1.164, 0.045, 9.131], [9.21, 9.405, 12.352], [6.284, 4.753, 9.304], [3.804, 10.355, 7.799], [8.79, 3.919, 12.0], [2.442, 7.147, 5.461], [4.506, 8.368, 6.16], [0.769, 9.697, 7.797], [0.193, 8.203, 5.698], [7.732, 8.949, 11.885], [6.658, 10.102, 12.218], [7.91, 7.113, 7.861], [4.909, 0.551, 8.749], [3.64, 8.106, 11.092], [7.689, 4.542, 8.432], [4.409, 1.865, 9.568], [3.37, 6.848, 7.994], [-0.881, 5.43, 14.768], [9.109, 5.961, 10.213], [0.179, 9.671, 11.734], [-0.289, 7.03, 23.968], [-0.297, 3.028, 22.4], [-0.289, 5.553, 22.584], [3.209, 1.776, 23.981], [8.467, 4.248, 20.767], [-0.465, 7.93, 20.214], [1.46, 5.879, 24.401], [-0.216, 3.39, 20.143], [7.002, 0.625, 19.944], [3.609, 6.997, 18.488], [4.958, 4.439, 22.874], [4.961, 0.628, 24.407], [-0.293, 1.773, 23.98], [6.707, 10.806, 22.586], [4.431, 1.751, 20.092], [-0.018, 9.841, 19.593], [2.73, 9.782, 19.739], [8.098, 6.91, 20.118], [3.097, 3.162, 20.179], [1.563, 10.686, 18.548], [6.709, 7.029, 23.971], [3.206, 8.277, 22.393], [-0.291, 10.808, 22.579], [6.696, 5.438, 19.912], [1.458, 3.07, 24.355], [6.704, 3.029, 22.395], [0.169, 10.725, 14.817], [8.598, 10.548, 18.906], [4.961, 8.319, 24.348], [6.708, 1.778, 23.979], [3.21, 10.804, 22.592], [1.459, 4.438, 22.879], [9.24, 1.964, 19.101], [7.434, 4.32, 14.595], [4.874, 10.656, 16.846], [6.838, 3.502, 18.856], [4.959, 9.691, 22.876], [8.458, 9.694, 22.865], [6.471, 9.616, 16.448], [8.273, 2.855, 17.534], [4.941, 9.399, 20.825], [3.21, 7.024, 23.976], [1.453, 8.322, 24.346], [8.451, 3.074, 24.357], [6.705, 8.279, 22.386], [0.152, 4.633, 16.442], [1.051, 6.481, 16.616], [8.46, 5.884, 24.398], [3.208, 5.553, 22.585], [2.486, 1.112, 16.993], [8.459, 8.324, 24.336], [3.368, 8.02, 20.258], [3.206, 3.025, 22.396], [1.458, 9.69, 22.871], [1.428, 7.463, 20.46], [7.264, 9.05, 18.259], [8.331, 5.169, 16.819], [5.077, 4.245, 20.758], [6.643, 8.577, 20.248], [8.46, 0.63, 24.396], [4.959, 5.878, 24.399], [-0.301, 4.183, 18.307], [8.488, 9.358, 20.769], [6.233, 2.329, 20.394], [1.454, 0.627, 24.4], [5.414, 6.961, 20.362], [6.708, 5.556, 22.583], [-0.289, 8.278, 22.382], [4.956, 3.07, 24.35], [8.457, 4.441, 22.88], [1.465, 4.335, 20.784], [-0.15, 8.472, 15.815], [4.728, 6.651, 17.521], [8.11, 1.648, 13.651], [7.28, 7.612, 12.74], [0.598, 7.841, 17.093], [7.536, 1.073, 17.27], [3.434, 4.191, 16.826], [4.396, 3.136, 16.206], [6.114, 8.784, 14.601], [1.133, 8.388, 12.098], [4.035, 10.344, 12.234], [2.541, 1.28, 14.341], [3.869, 1.307, 15.738], [4.02, 5.61, 16.486], [5.877, 5.82, 18.083], [5.224, 0.758, 14.377], [1.677, 8.816, 17.46], [5.241, 7.859, 16.807], [7.526, 6.843, 15.109], [8.941, 3.139, 13.754], [-0.474, 7.628, 18.166], [-0.426, 10.566, 17.208], [3.347, 4.029, 18.335], [8.166, 5.452, 15.321], [6.383, 7.401, 14.011], [2.073, 4.038, 16.163], [1.47, 2.002, 19.668], [-0.694, 9.972, 15.818], [8.354, 9.861, 15.475]]}, "run_times": ["melt and quench of 2 cells with the learned potential PET-MAD, 64 runs (172 atoms): 2,113 to 5,304 s each on 4 vCPUs (AMD EPYC, Intel Xeon).", "r²SCAN relaxation, 128 runs (172 atoms): 117 to 1,075 s each on 16 vCPUs (AMD EPYC, Intel Xeon).", "HSE06 single point, 4 runs (172 atoms): 440 to 732 s each on 16 vCPUs (AMD EPYC, Intel Xeon)."]}